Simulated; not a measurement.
{"formula": "CsMgScS3", "space_group": "Cmcm", "property": "spin–orbit splittings at the band edges", "method": {"name": "r²SCAN with spin–orbit coupling", "program": "dft", "known_error": "In our tests on 11 semiconductors with no atom heavier than tellurium, r²SCAN's split-off energies were typically 5% under the measured ones (in Carrier and Wei, arXiv:cond-mat/0403409), while its gaps are usually too narrow, and its spin splittings have had only one test against measurement (Sakano et al., arXiv:1205.3005)."}, "notes": ["The bands, and so the gap, were made self-consistent with spin–orbit coupling, with no atom moved.", "The crystal has an inversion, which with time reversal keeps every level twofold, so no band's spins are split.", "Coordinates of k are in the reciprocal axes of the conventional cell.", "The remaining notes are on the crystal's structure and ground state.", "The gap in r²SCAN+rVV10 is typically 20 to 30% too narrow, by our tests."], "caution": "Some of these results are doubtful; see the notes after them.", "values": {"r²SCAN_gap_without_the_coupling_eV": 2.51, "r²SCAN_gap_with_the_coupling_eV": 2.49, "valence_top_at": "Γ", "conduction_bottom_at": "near k = (0.5, 0.17, 0)", "valence_spin_splitting_meV": 0, "valence_spin_splitting_coefficient_α_eV_Å": 0, "conduction_spin_splitting_meV": 0, "conduction_spin_splitting_coefficient_α_eV_Å": 0}, "structure": {"cell": {"a": 3.925, "b": 15.316, "c": 10.292}, "sites": [["Cs", "4c", 0, 0.2621, 0.25], ["Mg", "4c", 0, 0.5401, 0.25], ["Sc", "4a", 0, 0, 0], ["S", "4c", 0, 0.95, 0.25], ["S", "8f", 0, 0.3893, 0.5446]], "relaxed_in": "r²SCAN+rVV10", "starting_structure": "a calculated one, made by putting other elements into a structure from the Materials Project or the Crystallography Open Database and relaxing it with the learned potential PET-OMat"}, "ground_state": {"method": "r²SCAN+rVV10", "program": "dft", "energy_above_hull_meV_per_atom": 38, "magnetic_order": "none"}, "notes_on_the_results": {"notes": ["Without the coupling, the valence edge at Γ has three levels within 77 meV. With it, the second pair of levels there lies 39 meV lower than the first, and the third 132 meV lower. The closest fit to one threefold level has a split-off energy of 98 meV. That doesn't count as a value, since without the coupling another level lies only 232 meV beyond them, and may be among those pairs.", "Without the coupling, the conduction edge isn't a threefold level that lies clear of the other bands, so it gets no split-off energy."]}, "run_times": {"this_property": ["r²SCAN single point, 2 runs (12 atoms): 13 s (48 k-points) and 18 s (120 k-points) on 4 vCPUs (Intel Xeon).", "r²SCAN single point with band energies (12 atoms, 48 k-points, bands at 67 k-points): 11 s on 16 vCPUs (Intel Xeon).", "r²SCAN single point with band energies (12 atoms, 48 k-points, bands at 29 k-points): 22 s on 4 vCPUs (Intel Xeon).", "r²SCAN+SOC single point with band energies (12 atoms, 48 k-points, with a search for the band edges over many further k-points): 26 s on 16 vCPUs (Intel Xeon).", "Together these used 13 vCPU-minutes."]}}